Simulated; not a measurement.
{"formula": "Fe2Pd5Cu", "space_group": "I4/mmm", "property": "magnetocrystalline anisotropy and orbital moments", "method": {"name": "r²SCAN with spin–orbit coupling, in the projected form, by second variation, summed by tetrahedra, without the spins' canting", "program": "dft", "known_error": "On 20 ferromagnetic metals in our tests, given their measured structures and orders, it had the measured easy direction for 16 and the anisotropy constant within a factor of two for 10, but another order can reverse its sign. r²SCAN has no unique form for spins that can tilt. On 60 random magnets with small cells, in the DFT code but with smearing, older PAW data and coarser k-meshes, the spin–orbit part in its multicollinear form, which we trust less, differed from the projected form's by a median of 21%, and had the other sign for 6."}, "notes": ["In the calculated order, spins are opposed in all of the Fe–Fe pairs at 3.65 Å and in none at 3.92 Å. The real crystal's pattern can be another.", "The anisotropy is for 0 K, and includes the dipolar energy. We haven't tested the orbital moments against measurements.", "An element's sites are numbered as they come in the structure.", "The remaining notes are on the crystal's structure and ground state.", "r²SCAN puts the magnetic metals Cr, Fe and Co too low in energy beside many of their compounds, so one that has been made can seem unstable, most of all where that element is among its competing phases.", "r²SCAN can give a metal moments that are too large, or that the real one lacks, and can choose the wrong order."], "values": {"anisotropy_constant_MJ_per_m3": -0.55, "anisotropy_energy_meV_per_magnetic_atom": -0.19, "easy_plane_at_right_angles_to": "c", "direction_is_clear_of_the_k_point_error": true, "orbital_moments_μB": {"spins along c": {"Fe": 0.057, "Pd1": 0.019, "Cu": 0.007}, "spins along a": {"Fe": 0.056, "Pd1": 0.016, "Cu": 0.006}}}, "structure": {"cell": {"a": 5.541, "c": 7.296}, "sites": [["Fe", "4c", 0, 0.5, 0], ["Pd", "2a", 0, 0, 0], ["Pd", "8f", 0.25, 0.25, 0.25], ["Cu", "2b", 0, 0, 0.5]], "relaxed_in": "r²SCAN", "starting_structure": "a calculated one from the Alexandria database"}, "ground_state": {"method": "r²SCAN", "program": "dft", "energy_above_hull_meV_per_atom": 21, "magnetic_order": "antiferromagnetic"}, "notes_on_the_results": {"notes": ["Spin–orbit coupling is added to the collinear state by second variation. In r²SCAN the spin moments within atomic spheres are Fe ±3.58, Pd1 ±0.15, Cu ±0.04 μB.", "The spins lie in the plane at right angles to c. Along c they cost 0.191 meV per magnetic atom more, so K = −0.55 MJ/m³, to within about 0.01 from the k-points and how they are summed.", "In meV per magnetic atom, the energy along a less that along c is made of −0.100 from spin–orbit coupling in second variation with smearing, −0.002 from removing the smearing and −0.088 from the dipolar fields between the atoms (without a sample's shape). Half the change in each element's spin–orbit energy is Fe −0.076, Pd −0.010, Cu +0.005. That splits what two elements cause together equally between them, and would add up to the first part if second order were exact.", "Orbital moments are means over a site's atoms, projected on orthogonalised (Löwdin) atomic orbitals, in second variation, and positive where parallel to the atom's spin.", "The dipolar part is summed over the spin density of the run without spin–orbit coupling. It leaves out each atom's field on itself, taking an atom to be all the points that lie nearest to it. With touching spheres as the atoms, it would be −0.089 meV per magnetic atom, in place of −0.088.", "In its projected form, r²SCAN sees the spin density only along the direction that is being tested, so a tilt of the spins away from that direction has no exchange field. Symmetry lets the spins cant when they lie along some of these directions. The projected form leaves out the energy of that canting, which can exceed the whole anisotropy, and reverse its sign.", "The finest k-mesh has 1,960 points. The directions' energies are summed on it by tetrahedra, which have no smearing but converge more slowly with the k-mesh. The density, the spin and orbital moments and the elements' shares have a Gaussian smearing of 0.1 eV. The PAW data and the cutoff, of 561 eV, are the defaults of the DFT code."]}, "run_times": {"this_property": ["r²SCAN single point (16 atoms, 245 k-points, spin-polarised): 30 s on 8 vCPUs (Intel Xeon).", "NumPy and SciPy, dipolar sum over the spin density: 8 s on 8 vCPUs (Intel Xeon).", "r²SCAN single point with force-theorem magnetic anisotropy, continued from the converged state (16 atoms, 245 k-points, 1,960-point k-mesh for the non-self-consistent bands, spin-polarised): 6.3 min on 8 vCPUs (Intel Xeon).", "Together these used 56 vCPU-minutes."]}}